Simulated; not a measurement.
{"formula": "Ba2SnBi2", "space_group": "Cmc2_1", "property": "Mössbauer parameters", "of": {"nucleus": "119Sn"}, "method": {"name": "r²SCAN+rVV10", "program": "dft", "known_error": "In our tests its isomer shifts missed 27 measured ones by 0.12 mm/s on average, and its splittings were typically a quarter off, and too large for tin(II)."}, "notes": ["The parameters are for atoms at rest. Velocities are for the γ ray of 23.87 keV. The splitting has the sign of eQVzz, for the excited level's tabulated quadrupole moment Q of −132 mb (Stone, IAEA, INDC(NDS)-0833, 2021).", "The isomer shift is against CaSnO₃ or SnO₂, from the density at the nucleus by a straight line that is fitted to the measured shifts of 27 sites. How well it ranks similar crystals hasn't been tested.", "Spin–orbit coupling is left out, which can move the gradients at and beside Sn and Bi. In our tests it moved some heavy elements' by next to nothing, and Bi's in Bi₂Se₃ by over half.", "The remaining notes are on the crystal's structure and ground state.", "Without spin–orbit coupling, the gap in r²SCAN+rVV10 of a compound of Pb, Bi or Po can be far wider than the real one, as it is in PbTe and Bi₂Te₃.", "With spin–orbit coupling a gap in r²SCAN+rVV10 is usually too narrow, so it needn't be nearer the real one than the gap without."], "structure": {"cell": {"a": 4.702, "b": 22.546, "c": 7.479}, "sites": [["Ba", "4a", 0, 0.0337, 0], ["Ba", "4a", 0, 0.1952, 0.3296], ["Sn", "4a", 0, 0.3927, 0.2105], ["Bi", "4a", 0, 0.1858, 0.8106], ["Bi", "4a", 0, 0.4205, 0.8276]], "relaxed_in": "r²SCAN+rVV10", "starting_structure": "a calculated one from the Alexandria database"}, "values": {"sites": {"Sn": {"isomer_shift_mm_per_s": 2.47, "quadrupole_splitting_mm_per_s": 1.04, "Vzz_1e21_V_per_m2": -12.6, "asymmetry": 0.02, "Vzz_axis": "at 50° to its shortest bond (to Bi)"}}}, "ground_state": {"method": "r²SCAN+rVV10", "program": "dft", "energy_above_hull_meV_per_atom": 36, "magnetic_order": "none"}, "notes_on_the_results": {"notes": ["By Löwdin's projections, Sn's valence shell holds 1.53 s and 2.47 p electrons, of which the p orbital along the axis of Vzz holds 0.94 electrons, and the two across it 0.76 each on average. These counts move charge from anions to cations, so they compare only between sites with like neighbours, and to about 0.03 electron. In our tests an imbalance of under 0.2 electron followed the gradient poorly. In a few test crystals an s electron was worth about +3.6 mm/s of shift, and a p electron −0.4.", "The remaining notes are on the crystal's structure and ground state.", "Spin–orbit coupling takes the ground state's density of states at the Fermi level from 0.00 to 0.03 per eV per atom."]}, "run_times": {"this_property": ["r²SCAN+rVV10 single point with electric field gradients (10 atoms, 135 k-points): 51 s on 4 vCPUs (Intel Xeon).", "r²SCAN+rVV10 single point (10 atoms, 135 k-points): 69 s on 4 vCPUs (Intel Xeon).", "Together these used 8.0 vCPU-minutes."]}}